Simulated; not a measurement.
{"formula": "BaAl4O7", "space_group": "Pmn2_1", "property": "point defect", "of": {"defect": "interstitial H"}, "method": {"name": "HSE06 supercell at one k-point, with the atoms held where r²SCAN left them after a search in PBEsol, and corrected for its size", "program": "VASP 6.6.1, with our DFT code for the band gap and the permittivities, and pydefect 0.10.1 for the correction", "known_error": "Hydrogen's levels were 0.09 eV from measured ones on average in eight semiconductors, though in wide gaps it came out deep where a shallow state is also seen."}, "notes": ["Charges from +1 to −1 were calculated, in a supercell of 96 atoms whose images lie 10.3 Å apart. There, at one mean-value k-point, away from Γ, VASP relaxed eleven defect structures with PBEsol, and then, with r²SCAN, the best at each charge that the defect held. A relaxation stops, often at its first step in the second functional, once it is predicted to gain under 4 meV more in the first or 8 meV in the second, and that gain is counted. One that runs out of steps may have up to 50 meV left. The size correction (after Kumagai and Oba) uses a static permittivity of 9.0 to 12.8 by axis.", "Only its likeliest places were calculated, so a lower one may have been missed. Only the nearest neighbours are listed, so longer bonds may be left out.", "The remaining notes are on the crystal's structure and ground state.", "The gap in r²SCAN is typically 20 to 30% too narrow, by our tests."], "caution": "Some of these results are doubtful; see the notes after them.", "structure": {"cell": {"a": 12.823, "b": 5.151, "c": 4.902}, "sites": [["Ba", "2a", 0, 0.1774, 0], ["Al", "4b", 0.1188, 0.6794, 0.4802], ["Al", "4b", 0.2495, 0.1781, 0.4708], ["O", "2a", 0, 0.7966, 0.3668], ["O", "4b", 0.1324, 0.735, 0.8288], ["O", "4b", 0.1365, 0.3515, 0.4076], ["O", "4b", 0.2232, 0.8641, 0.3259]], "relaxed_in": "r²SCAN", "starting_structure": "a calculated one from the Alexandria database"}, "values": {"host_band_gap_eV": 6.06, "stable_charges": null, "transition_levels": [{"charges": "+1/-1", "above_valence_band_eV": null, "below_conduction_band_eV": null}]}, "ground_state": {"method": "r²SCAN", "program": "our DFT code", "energy_above_hull_meV_per_atom": 38, "magnetic_order": "none"}, "notes_on_the_results": {"notes": ["VASP then ran HSE06 on two of the defect's structures and on the perfect cell, with the atoms held. Those are the states that were stable in r²SCAN or might become so, and the hybrid hasn't tested any other charge. The valence-band top is the perfect cell's highest level, moved by r²SCAN's step from its k-point to the true top, and the gap of 6.1 eV is HSE06's by our DFT code.", "As the Fermi level rises through the gap, the defect's charge seems to go from +1 to −1. (+1/−1) isn't settled: at a charge of 0, the search for a trapped electron found only one that has at most a quarter of its orbital on any one atom, and whose depth this method can't give. Such a carrier can still be a small polaron that one atom shares with its neighbours. By r²SCAN or r²SCAN+rVV10, with the self-interaction taken out, most that we examined had over two thirds of their orbital on seven atoms. Whatever that state's energy, the charges +1 and −1 cross 4.46 eV above the valence-band top and 1.60 eV below the conduction-band bottom, so the donor level is at least that deep. The charge of −1 may not be stable at all, since the state at a charge of 0 may lie lower.", "Counting from the valence-band top, the study from r²SCAN's energies, in the same gap, has (+1/−1) unsettled at 4.42 eV.", "At a charge of +1, it has 1 O at 1.02 Å. At a charge of −1, it has 3 Al at 1.86 to 2.17 Å.", "HSE06 often makes so wide a gap too narrow, by a few tenths of an eV or, in the widest, by over 2 eV, so levels may lie further from one edge or both than is given, and one just inside the true gap may be missed.", "The remaining notes are on the crystal's structure and ground state.", "Another structure of this formula, one built by analogy with a form of SrAl₄O₇, in space group C2/c, lies 21 meV per atom below the crystal."]}, "run_times": {"this_property": ["Our DFT code, r²SCAN single point (24 atoms, 32 k-points): 23 s on 4 vCPUs (AMD EPYC).", "Our DFT code, HSE06 single point (24 atoms, 18 k-points): 61 s on 16 vCPUs (AMD EPYC).", "Our DFT code, r²SCAN single point with band energies (24 atoms, 64 k-points, bands at 4 k-points): 34 s on 4 vCPUs (AMD EPYC).", "Our DFT code, r²SCAN DFPT Γ-point phonons, permittivity and Born charges with their ground state (24 atoms, 32 k-points, further k-points of its own for the field's response): 64 s on 16 vCPUs (AMD EPYC).", "pydefect, finite-size charge corrections, 16 runs: 2 to 4 s each on 4 vCPUs, summing to 41 s.", "Its runs, timed or not, include those on the perfect crystal, and the semilocal search for the defect's structures."]}}